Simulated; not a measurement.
{"formula": "Sc5P4O", "space_group": "I4", "property": "relaxed structure and formation energy", "method": {"name": "r²SCAN", "program": "dft", "known_error": "On compounds other than oxides and halides in our tests, it missed measured formation enthalpies by 0.06 eV per atom and volumes by 1.6% on average. Its competing phases and elements may have used any of our builds. Put on one zero, their energies agreed within 0.13 meV per atom in nine of ten, but about one magnetic run in fifty ended in another state."}, "notes": ["A learned potential took the relaxation's first steps, and DFT finished it. No distortion of lower symmetry was looked for, except any that an order of spins or orbitals brings, so the crystal may be unstable against one.", "The hull is built from a list of measured and predicted phases of these elements, in the same method. Most of those were relaxed by a learned potential and then loosely by DFT, which in a few left the potential's cell as it was.", "In our tests the cohesive energies of 22 transition metals missed by 0.4 eV per atom on average, and a compound carries its elements' errors in proportion.", "The states at the Fermi level are averaged over about 0.1 eV.", "A label such as Sc1 counts that element's sites, in the structure's order.", "The formation energy is relative to hcp Sc (ferromagnetic in r²SCAN, unlike the real metal; the moments lower that metal by about 40 meV per Sc atom), black P (measured enthalpies usually start from red P or else from white P, which lies higher) and O₂ molecules.", "Our list of phases has no other structure of this formula, so none was compared."], "structure": {"cell": {"a": 8.148, "c": 5.275}, "sites": [["Sc", "2a", 0, 0, 0], ["Sc", "8c", 0.0981, 0.2878, 0.4328], ["P", "8c", 0.0957, 0.2996, 0.9328], ["O", "2a", 0, 0, 0.386]], "relaxed_in": "r²SCAN", "before_relaxation": {"source": "a calculated one from the Alexandria database", "space_group": "I4", "cell": {"a": 8.156, "c": 5.28}, "sites": [["Sc", "2a", 0, 0, 0], ["Sc", "8c", 0.0984, 0.2873, 0.4351], ["P", "8c", 0.0952, 0.3, 0.9353], ["O", "2a", 0, 0, 0.3901]]}}, "values": {"formation_energy_eV_per_atom": -1.925, "energy_above_hull_meV_per_atom": 84, "cohesive_energy_eV_per_atom": 5.58, "band_gap_eV": 0.0, "states_at_fermi_level_per_eV_per_atom": 0.2, "unenhanced_sommerfeld_coefficient_mJ_per_K2_per_mol_of_atoms": 0.47, "density_g_per_cm3": 3.46, "volume_Å3_per_atom": 17.51, "magnetic_order": "none", "dimensions_of_bonding": 3, "is_polar": true, "nearest_neighbours_Å": {"Sc–O": 2.04, "Sc–P": 2.59}, "neighbours": {"Sc1": "1 O at 2.04 Å and 4 P at 2.59 Å [ScOP₄ square pyramid]", "Sc2": "1 O at 2.49 Å and 5 P (1 at 2.59, 1 at 2.61 and 3 at 2.64 Å) [ScOP₅ octahedron, angles 86 to 98°]", "P": "6 Sc (2 at 2.59, 1 at 2.61 and 3 at 2.64 Å)", "O": "5 Sc (1 at 2.04 and 4 at 2.49 Å)"}, "shortest_distances_of_other_pairs_Å": {"Sc–Sc": 3.37}, "lowest_mixture_of_other_formulas": [{"formula": "ScP", "space_group": "Fm-3m", "share_of_atoms": 0.667, "formation_energy_eV_per_atom": -1.693, "structure_is_from": "the Materials Project"}, {"formula": "Sc2O3", "space_group": "Ia-3", "share_of_atoms": 0.167, "formation_energy_eV_per_atom": -3.857, "structure_is_from": "the Materials Project"}, {"formula": "Sc3P2", "space_group": "Pnma", "share_of_atoms": 0.167, "formation_energy_eV_per_atom": -1.425, "structure_is_from": "the Materials Project"}], "energy_above_that_mixture_meV_per_atom": 84}, "notes_on_the_results": {"notes": ["Through its 4 P and 1 O, Sc1 shares edges with 8 Sc, and corners with 8 Sc (Sc–P–Sc 96 to 171°). Through its 5 P and 1 O, Sc2 shares edges with 11 Sc, and corners with 7 Sc (Sc–P/O–Sc 96 to 178°).", "No lower state came from starting with parallel spins."]}, "run_times": {"relaxation_and_ground_state": ["The learned potential PET-MAD, first guess at the structure, which DFT may not use (10 atoms): 15 s on 4 vCPUs (AMD EPYC).", "r²SCAN single point, 5 runs (10 atoms): from 9 s (48 k-points, spin-polarised) to 27 s (500 k-points) on 4 vCPUs (AMD EPYC), summing to 69 s.", "r²SCAN relaxation (10 atoms, 256 k-points, 6 steps): 10 s on 16 vCPUs (AMD EPYC).", "r²SCAN single point with band energies (10 atoms, 256 k-points, bands at 191 k-points): 13 s on 16 vCPUs (AMD EPYC).", "Together these used 12 vCPU-minutes."]}}